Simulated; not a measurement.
{"formula": "Ce(H2PO2)3·H2O", "space_group": "P-1", "property": "relaxed structure and formation energy", "method": {"name": "r²SCAN+rVV10", "program": "dft", "known_error": "On layered crystals in our tests, it missed measured formation enthalpies by 0.08 eV per atom and volumes by 1.9% on average."}, "notes": ["The hull is built from a list of measured and predicted phases of these elements, in the same method. Most of those were relaxed by a learned potential and then loosely by DFT, which in a few left the potential's cell as it was.", "The formation energy leaves out zero-point energy, which matters with so much hydrogen.", "A label such as H1 counts that element's sites, in the structure's order.", "The formation energy is relative to fcc Ce, H₂ molecules, black P (measured enthalpies usually start from red P or else from white P, which lies higher) and O₂ molecules.", "Our list of phases has no other structure of this formula, so none was compared.", "r²SCAN leaves the 4f electron of trivalent Ce at the Fermi level, which can make an insulator a metal. A partly filled 4f shell has several states in r²SCAN, and a calculation can end in one that is up to 0.1 eV per atom above the lowest.", "r²SCAN+rVV10 can choose the wrong magnetic order, or give one to a crystal that really has none.", "The moment on Ce is the spin alone, without the orbital moment, which opposes the spin and is usually larger."], "caution": "Some of these results are doubtful; see the notes after them.", "structure": {"cell": {"a": 7.096, "b": 7.941, "c": 8.68, "alpha": 109.99, "beta": 98, "gamma": 105.84}, "sites": [["Ce", "2i", 0.1517, 0.3132, 0.3726], ["H", "2i", 0.0561, 0.3553, 0.8787], ["H", "2i", 0.1922, 0.7907, 0.4685], ["H", "2i", 0.1751, 0.9958, 0.5483], ["H", "2i", 0.2288, 0.1707, 0.9155], ["H", "2i", 0.3545, 0.6539, 0.9216], ["H", "2i", 0.3744, 0.8867, 0.8319], ["H", "2i", 0.4549, 0.8614, 0.2539], ["H", "2i", 0.4486, 0.5653, 0.1246], ["P", "2i", 0.0337, 0.1866, 0.9068], ["P", "2i", 0.3543, 0.6927, 0.7748], ["P", "2i", 0.4675, 0.7018, 0.2866], ["O", "2i", -0.0103, 0.2173, 0.0782], ["O", "2i", 0.1176, 0.9788, 0.2451], ["O", "2i", 0.1377, 0.8698, 0.5523], ["O", "2i", 0.1513, 0.5706, 0.6466], ["O", "2i", 0.285, 0.63, 0.3482], ["O", "2i", 0.323, 0.2443, 0.603], ["O", "2i", 0.4646, 0.337, 0.2882]], "relaxed_in": "r²SCAN+rVV10", "before_relaxation": {"source": "a measured one from the Crystallography Open Database", "space_group": "P-1", "cell": {"a": 7.173, "b": 7.983, "c": 8.871, "alpha": 110.64, "beta": 98.1, "gamma": 104.97}, "sites": [["Ce", "2i", 0.1571, 0.316, 0.3697], ["H", "2i", 0.0341, 0.339, 0.878], ["H", "2i", 0.163, 0.793, 0.482], ["H", "2i", 0.1769, 0.977, 0.552], ["H", "2i", 0.2116, 0.1773, 0.916], ["H", "2i", 0.3521, 0.648, 0.9003], ["H", "2i", 0.3681, 0.8688, 0.8189], ["H", "2i", 0.457, 0.8771, 0.3009], ["H", "2i", 0.4609, 0.6057, 0.1554], ["P", "2i", 0.0334, 0.1919, 0.9117], ["P", "2i", 0.3519, 0.6894, 0.7701], ["P", "2i", 0.4684, 0.7183, 0.3066], ["O", "2i", 0.0029, 0.2338, 0.0815], ["O", "2i", 0.111, 0.98, 0.2299], ["O", "2i", 0.1157, 0.8649, 0.5412], ["O", "2i", 0.153, 0.5717, 0.6435], ["O", "2i", 0.2847, 0.6291, 0.3512], ["O", "2i", 0.3304, 0.2379, 0.5853], ["O", "2i", 0.4696, 0.3361, 0.2888]]}}, "values": {"formation_energy_eV_per_atom": -1.512, "energy_above_hull_meV_per_atom": 54, "cohesive_energy_eV_per_atom": 4.33, "band_gap_eV": 1.06, "gap_is_direct": false, "least_direct_gap_eV": 1.07, "density_g_per_cm3": 2.74, "volume_Å3_per_atom": 11.25, "magnetic_order": "ferromagnetic", "kind_of_order_is_decided_in_this_method": false, "net_moment_μB_per_formula_unit": 1.0, "dimensions_of_bonding": 2, "is_polar": false, "nearest_neighbours_Å": {"H–O": 0.98, "H–P": 1.41, "P–O": 1.51, "Ce–O": 2.41}, "neighbours": {"Ce": "8 O at 2.41 to 2.57 Å [1 more O at 3.44 Å]", "H1, H4, H5, H6, H7 and H8": "1 P at 1.41 to 1.42 Å", "H2": "1 O at 0.99 Å, facing 1 O at 1.70 Å (O–H···O 169°)", "H3": "1 O at 0.98 Å, facing 1 O at 1.82 Å (O–H···O 159°)", "P1, P2 and P3": "2 H at 1.41 to 1.42 Å and 2 O at 1.51 to 1.52 Å (O–P–O 114 to 119°)", "O1, O2, O5, O6 and O7": "1 P at 1.51 Å and 1 Ce at 2.41 to 2.53 Å", "O3": "2 H at 0.98 and 0.99 Å (108° apart) and 1 Ce at 2.48 Å", "O4": "1 P at 1.52 Å and 2 Ce at 2.55 and 2.57 Å"}, "lowest_mixture_of_other_formulas": [{"formula": "(H3PO4)2·H2O", "space_group": "P2_1/c", "share_of_atoms": 0.333, "formation_energy_eV_per_atom": -1.559, "structure_is_from": "the Materials Project"}, {"formula": "CePO4", "space_group": "P2_1/c", "share_of_atoms": 0.316, "formation_energy_eV_per_atom": -3.289, "structure_is_from": "the Materials Project"}, {"formula": "PH3", "space_group": "Pnma", "share_of_atoms": 0.281, "formation_energy_eV_per_atom": -0.027, "structure_is_from": "our own calculations"}, {"formula": "H2", "space_group": "I4/mmm", "share_of_atoms": 0.07, "formation_energy_eV_per_atom": -0.004, "structure_is_from": "the Materials Project"}], "energy_above_that_mixture_meV_per_atom": 54}, "measured": ["Measured at an unlisted temperature: a = 7.173 Å, b = 7.983 Å, c = 8.871 Å, α = 110.64°, β = 98.10° and γ = 104.97° (Journal of the Chemical Society. Dalton Transactions, Inorganic Chemistry, page 2189, 1999; COD 4031174). The relaxed volume is 3.7% smaller. In the measured cell, the relaxed fractional coordinates put every atom but H within 0.18 Å of its measured place, and every H within 0.39 Å. A measured place of H is often rough, above all where it was found with X-rays, which hardly see H and put it too near the atom that it is bonded to.", "Measured: volume 11.68 Å³/atom (diffraction)."], "notes_on_the_results": {"notes": ["DFT reaches this structure both by itself and after a learned potential has taken the relaxation's first steps. No distortion of lower symmetry was looked for, except any that an order of spins or orbitals brings, so the crystal may be unstable against one.", "The lowest orders that were compared lie within 1 meV per magnetic atom of each other, so in this method the crystal would order only below about 10 K, if at all, unless other pairs of spins couple more strongly.", "Through its 8 O, Ce shares an edge with 1 Ce. That count leaves out P.", "The strongest bonds, judged by their lengths, form layers, and the shortest contact between those is H–O at 1.82 Å. Between atoms other than H it is O–O at 2.75 Å.", "The relaxed crystal is itself among the listed phases, one from the Materials Project, and the Materials Project or the COD lists a sample in its space group.", "The magnetic order is undecided, since the lowest states are too close to rank with confidence.", "The band gap is indirect, from the zone-boundary point k = (0.5, 0, −0.5) to the zone-boundary point k = (0, 0.5, 0). Both edges of the gap belong to the majority spin. The least direct gap within one spin lies at the zone-boundary point k = (0, 0.5, 0). Here k is in the reciprocal axes of the conventional cell.", "Beside the open 4f shell of trivalent Ce, the gap in r²SCAN+rVV10 usually opens at the 4f levels, and one of this size was typically a third of HSE06's in our tests."]}, "run_times": {"relaxation_and_ground_state": ["The learned potential PET-MAD, first guess at the structure, which DFT may not use (38 atoms): 30 s on 4 vCPUs (AMD EPYC).", "r²SCAN+rVV10 single point, 25 runs: from 24 s (38 atoms, 36 k-points, spin-polarised, light settings) to 2.4 min (38 atoms, 36 k-points, spin-polarised) on 16 vCPUs (AMD EPYC), summing to 19 min.", "r²SCAN+rVV10 relaxation, 3 runs (spin-polarised): from 12 min (38 atoms, 96 k-points, 2 steps) to 33 min (76 atoms, 48 k-points, 2 steps) on 16 vCPUs, summing to 60 min.", "r²SCAN+rVV10 relaxation (38 atoms, 18 k-points, spin-polarised, 10 steps): 7.8 min on 32 vCPUs (AMD EPYC).", "r²SCAN+rVV10 relaxation, with its SCF unconverged (38 atoms, 18 k-points, spin-polarised): 2.5 min on 16 vCPUs (AMD EPYC).", "r²SCAN+rVV10 single point with band energies, 2 runs (38 atoms, 96 k-points, spin-polarised): 7.4 min (bands at 44 k-points) and 8.1 min (bands at 107 k-points) on 16 vCPUs (AMD EPYC).", "Together these used 30 vCPU-hours."]}}